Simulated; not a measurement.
{"formula": "C14H18N2OS", "space_group": "P-1", "property": "electric field gradients and quadrupole couplings", "method": {"name": "r²SCAN+rVV10", "program": "dft", "known_error": "In our tests on 74 crystals, 83 quadrupole couplings of various elements lay typically 10% from the measured ones, and within 25% four times in five, though small ones can be far off."}, "notes": ["The gradients are for atoms at rest. Vzz is the tensor's principal value of largest size. A coupling is the size of eQVzz/h, for the isotope's tabulated quadrupole moment Q (Stone, IAEA, INDC(NDS)-0833, 2021). A site's number counts its element's sites in the structure's order.", "Our tests had no ²H, and no ¹⁴N in a molecule. Where water or a CH₃, NH₃ or NH₄ group turns, a measured coupling is an average, and can be far smaller.", "The remaining notes are on the crystal's structure and ground state.", "In a crystal of molecules, the gap in r²SCAN+rVV10 was typically 35 to 45% narrower than by G₀W₀ in our tests."], "caution": "Some of these results are doubtful; see the notes after them.", "structure": {"cell": {"a": 6.631, "b": 8.948, "c": 12.283, "alpha": 99.47, "beta": 105.21, "gamma": 109.31}, "sites": [["C", "2i", 0.0095, 0.361, 0.1905], ["C", "2i", 0.0298, 0.125, 0.4133], ["C", "2i", 0.067, 0.2695, 0.0944], ["C", "2i", 0.0942, 0.8656, 0.2887], ["C", "2i", 0.1232, 0.1345, 0.7355], ["C", "2i", 0.1464, 0.8705, 0.994], ["C", "2i", 0.1541, 1.0045, 0.6729], ["C", "2i", 0.17, 0.5731, 0.8627], ["C", "2i", 0.2193, 0.5004, 0.2775], ["C", "2i", 0.2463, 0.1254, 0.4351], ["C", "2i", 0.2787, -0.0049, 0.3735], ["C", "2i", 0.3309, 0.8102, 0.0449], ["C", "2i", 0.3841, 0.7149, 0.949], ["C", "2i", 0.3797, 0.6484, 0.4903], ["H", "2i", 0.0051, 0.2249, 0.4636], ["H", "2i", 0.0626, 0.725, 0.7624], ["H", "2i", 0.0684, 0.4658, 0.4031], ["H", "2i", 0.104, 0.9306, 0.0646], ["H", "2i", 0.0989, 0.4849, 0.9087], ["H", "2i", 0.1211, 0.7651, 0.241], ["H", "2i", 0.1464, 0.3575, 0.0507], ["H", "2i", 0.1934, 0.2232, 0.1342], ["H", "2i", 0.2108, 0.9642, 0.9503], ["H", "2i", 0.2103, 0.5072, 0.7936], ["H", "2i", 0.2679, 0.2357, 0.8016], ["H", "2i", 0.276, 0.7292, 0.0987], ["H", "2i", 0.3218, 1.0019, 0.6916], ["H", "2i", 0.4479, -0.0043, 0.3934], ["H", "2i", 0.4247, 0.2864, 0.6073], ["H", "2i", 0.4595, 0.7972, 0.9005], ["H", "2i", 0.4847, 0.9147, 0.1037], ["H", "2i", 0.5098, 0.6668, 0.9871], ["O", "2i", 0.3784, 0.5814, 0.2505], ["N", "2i", 0.2143, 0.5323, 0.3904], ["N", "2i", 0.4322, 0.2558, 0.5246], ["S", "2i", 0.3372, 0.654, 0.6194]], "relaxed_in": "r²SCAN+rVV10", "starting_structure": "a measured one from the Crystallography Open Database"}, "values": {"sites": {"C1": {"Vzz_1e21_V_per_m2": 0.79, "asymmetry": 0.82}, "C2": {"Vzz_1e21_V_per_m2": 2.71, "asymmetry": 0.16}, "C3": {"Vzz_1e21_V_per_m2": 0.76, "asymmetry": 0.61}, "C4": {"Vzz_1e21_V_per_m2": 2.97, "asymmetry": 0.1}, "C5": {"Vzz_1e21_V_per_m2": 3.01, "asymmetry": 0.07}, "C6": {"Vzz_1e21_V_per_m2": -0.44, "asymmetry": 0.7}, "C7": {"Vzz_1e21_V_per_m2": 2.95, "asymmetry": 0.11}, "C8": {"Vzz_1e21_V_per_m2": 0.88, "asymmetry": 0.55}, "C9": {"Vzz_1e21_V_per_m2": 3.88, "asymmetry": 0.82}, "C10": {"Vzz_1e21_V_per_m2": -3.0, "asymmetry": 0.23}, "C11": {"Vzz_1e21_V_per_m2": 2.76, "asymmetry": 0.21}, "C12": {"Vzz_1e21_V_per_m2": -0.38, "asymmetry": 0.57}, "C13": {"Vzz_1e21_V_per_m2": 0.46, "asymmetry": 0.77}, "C14": {"Vzz_1e21_V_per_m2": 2.43, "asymmetry": 0.85}, "H1": {"Vzz_1e21_V_per_m2": 2.83, "asymmetry": 0.05, "isotope": "2H", "quadrupole_coupling_size_MHz": 0.196, "highest_NQR_line_MHz": 0.15}, "H2": {"Vzz_1e21_V_per_m2": 2.61, "asymmetry": 0.05, "isotope": "2H", "quadrupole_coupling_size_MHz": 0.18, "highest_NQR_line_MHz": 0.137}, "H3": {"Vzz_1e21_V_per_m2": 3.09, "asymmetry": 0.2, "isotope": "2H", "quadrupole_coupling_size_MHz": 0.214, "highest_NQR_line_MHz": 0.171}, "H4": {"Vzz_1e21_V_per_m2": 2.75, "asymmetry": 0.01, "isotope": "2H", "quadrupole_coupling_size_MHz": 0.19, "highest_NQR_line_MHz": 0.143}, "H5": {"Vzz_1e21_V_per_m2": 2.7, "asymmetry": 0.02, "isotope": "2H", "quadrupole_coupling_size_MHz": 0.187, "highest_NQR_line_MHz": 0.141}, "H6": {"Vzz_1e21_V_per_m2": 2.91, "asymmetry": 0.05, "isotope": "2H", "quadrupole_coupling_size_MHz": 0.201, "highest_NQR_line_MHz": 0.154}, "H7": {"Vzz_1e21_V_per_m2": 2.74, "asymmetry": 0.02, "isotope": "2H", "quadrupole_coupling_size_MHz": 0.19, "highest_NQR_line_MHz": 0.143}, "H8": {"Vzz_1e21_V_per_m2": 2.72, "asymmetry": 0.03, "isotope": "2H", "quadrupole_coupling_size_MHz": 0.188, "highest_NQR_line_MHz": 0.142}, "H9": {"Vzz_1e21_V_per_m2": 2.71, "asymmetry": 0.02, "isotope": "2H", "quadrupole_coupling_size_MHz": 0.187, "highest_NQR_line_MHz": 0.141}, "H10": {"Vzz_1e21_V_per_m2": 2.69, "asymmetry": 0.02, "isotope": "2H", "quadrupole_coupling_size_MHz": 0.186, "highest_NQR_line_MHz": 0.141}, "H11": {"Vzz_1e21_V_per_m2": 2.87, "asymmetry": 0.06, "isotope": "2H", "quadrupole_coupling_size_MHz": 0.198, "highest_NQR_line_MHz": 0.152}, "H12": {"Vzz_1e21_V_per_m2": 2.7, "asymmetry": 0.02, "isotope": "2H", "quadrupole_coupling_size_MHz": 0.186, "highest_NQR_line_MHz": 0.141}, "H13": {"Vzz_1e21_V_per_m2": 2.89, "asymmetry": 0.05, "isotope": "2H", "quadrupole_coupling_size_MHz": 0.2, "highest_NQR_line_MHz": 0.152}, "H14": {"Vzz_1e21_V_per_m2": 2.92, "asymmetry": 0.06, "isotope": "2H", "quadrupole_coupling_size_MHz": 0.202, "highest_NQR_line_MHz": 0.155}, "H15": {"Vzz_1e21_V_per_m2": 2.93, "asymmetry": 0.2, "isotope": "2H", "quadrupole_coupling_size_MHz": 0.203, "highest_NQR_line_MHz": 0.162}, "H16": {"Vzz_1e21_V_per_m2": 2.7, "asymmetry": 0.02, "isotope": "2H", "quadrupole_coupling_size_MHz": 0.186, "highest_NQR_line_MHz": 0.141}, "H17": {"Vzz_1e21_V_per_m2": 2.77, "asymmetry": 0.02, "isotope": "2H", "quadrupole_coupling_size_MHz": 0.191, "highest_NQR_line_MHz": 0.144}, "H18": {"Vzz_1e21_V_per_m2": 2.77, "asymmetry": 0.02, "isotope": "2H", "quadrupole_coupling_size_MHz": 0.191, "highest_NQR_line_MHz": 0.144}, "O": {"Vzz_1e21_V_per_m2": -15.1, "asymmetry": 0.09, "isotope": "17O", "quadrupole_coupling_size_MHz": 9.32, "highest_NQR_line_MHz": 2.79}, "N1": {"Vzz_1e21_V_per_m2": -6.57, "asymmetry": 0.45, "Vzz_axis": "at 89° to the line to its nearest atom, an H", "isotope": "14N", "quadrupole_coupling_size_MHz": 3.25, "highest_NQR_line_MHz": 2.8}, "N2": {"Vzz_1e21_V_per_m2": -6.95, "asymmetry": 0.48, "Vzz_axis": "at 89° to the line to its nearest atom, an H", "isotope": "14N", "quadrupole_coupling_size_MHz": 3.44, "highest_NQR_line_MHz": 2.99}, "S": {"Vzz_1e21_V_per_m2": 20.4, "asymmetry": 0.76, "isotope": "33S", "quadrupole_coupling_size_MHz": 34.2, "highest_NQR_line_MHz": 18.7}}}, "ground_state": {"method": "r²SCAN+rVV10", "program": "dft", "energy_above_hull_meV_per_atom": 126, "magnetic_order": "none"}, "notes_on_the_results": {"notes": ["By Löwdin's projections, N1's p orbital along the axis of Vzz holds 1.57 electrons, and the two across it 1.24 each on average; N2's p orbital along the axis of Vzz holds 1.57 electrons, and the two across it 1.24 each on average. These counts move charge from anions to cations, so they compare only between sites with like neighbours, and to about 0.03 electron. In our tests such counts followed large changes of a gradient, but not always those of about 10%.", "Where the asymmetry is near 1, Vzz's sign and axis say little.", "The remaining notes are on the crystal's structure and ground state.", "Its volume ends 7% smaller than in the measured structure from which it began. The calculation leaves out thermal and zero-point expansion."]}, "run_times": {"this_property": ["r²SCAN+rVV10 single point with electric field gradients (72 atoms, 72 k-points): 49 s on 16 vCPUs (Intel Xeon).", "r²SCAN+rVV10 single point (72 atoms, 72 k-points): 53 s on 16 vCPUs (Intel Xeon).", "Together these used 27 vCPU-minutes."]}}